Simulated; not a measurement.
{"formula": "BaPd2As2", "space_group": "P4/nmm", "property": "electric field gradients and quadrupole couplings", "method": {"name": "r²SCAN", "program": "dft", "known_error": "In our tests on 74 crystals, 83 quadrupole couplings of various elements lay typically 10% from the measured ones, and within 25% four times in five, though small ones can be far off."}, "notes": ["The gradients are for atoms at rest. Vzz is the tensor's principal value of largest size. A coupling is the size of eQVzz/h, for the isotope's tabulated quadrupole moment Q (Stone, IAEA, INDC(NDS)-0833, 2021). A site's number counts its element's sites in the structure's order."], "caution": "Some of these results are doubtful; see the notes after them.", "values": {"sites": {"Ba": {"Vzz_1e21_V_per_m2": -0.61, "asymmetry": 0.0, "isotope": "137Ba", "quadrupole_coupling_size_MHz": 3.45, "highest_NQR_line_MHz": 1.73}, "Pd1": {"Vzz_1e21_V_per_m2": null}, "Pd2": {"Vzz_1e21_V_per_m2": null}, "As1": {"Vzz_1e21_V_per_m2": -14.6, "asymmetry": 0.0, "Vzz_axis": "along c", "isotope": "75As", "quadrupole_coupling_size_MHz": 110, "highest_NQR_line_MHz": 54.8}, "As2": {"Vzz_1e21_V_per_m2": 4.08, "asymmetry": 0.0, "Vzz_axis": "along c (towards a neighbouring Pd)", "isotope": "75As", "quadrupole_coupling_size_MHz": 30.7, "highest_NQR_line_MHz": 15.4}}}, "structure": {"origin_choice": 2, "cell": {"a": 4.559, "c": 10.174}, "sites": [["Ba", "2c", 0.25, 0.25, 0.2516], ["Pd", "2a", 0.75, 0.25, 0], ["Pd", "2c", 0.25, 0.25, 0.6144], ["As", "2b", 0.75, 0.25, 0.5], ["As", "2c", 0.25, 0.25, 0.8753]], "relaxed_in": "r²SCAN", "starting_structure": "a calculated one from the Open Quantum Materials Database"}, "ground_state": {"method": "r²SCAN", "program": "dft", "energy_above_hull_meV_per_atom": 16, "magnetic_order": "none"}, "notes_on_the_results": {"notes": ["In 10²¹ V/m², Vzz comes out as +2.45 (asymmetry 0.00) at Pd1 and −0.69 (asymmetry 0.00) at Pd2. That isn't given as a value, since it's what is left of large parts that cancel, on which our codes have disagreed.", "By Löwdin's projections, As1's p orbital along the axis of Vzz holds 1.30 electrons, and the two across it 1.09 each on average; As2's p orbital along the axis of Vzz holds 1.18 electrons, and the two across it 1.23 each on average. These counts move charge from anions to cations, so they compare only between sites with like neighbours, and to about 0.03 electron. In our tests such counts followed large changes of a gradient, but not always those of about 10%.", "At Ba, a coarser mesh of k-points may change the gradient by up to a quarter, or by 0.04 × 10²¹ V/m² where it is small.", "The remaining notes are on the crystal's structure and ground state.", "The crystal lies 16 meV per atom above another structure of this formula, one from the Materials Project in space group I4/mmm."]}, "run_times": {"this_property": ["r²SCAN single point with electric field gradients, 2 runs (10 atoms): 10 s (968 k-points) and 37 s (1,960 k-points) on 16 vCPUs (Intel Xeon).", "r²SCAN single point (10 atoms, 432 k-points): 40 s on 4 vCPUs (Intel Xeon).", "Together these used 15 vCPU-minutes."]}}